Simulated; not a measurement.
{"formula": "Ag2ZnFeF7", "space_group": "Imma", "property": "orbital make-up of the electronic states", "method": {"name": "r²SCAN+U (U = 2.5 eV on Fe), with Löwdin's projections of the states", "program": "our DFT code", "known_error": "In our tests on eleven compounds of Cr to Ni, VASP's U, which acts on other orbitals than our DFT code's, gave the d states 1 to 9 points more of the valence edge, in one made the lowest empty state another band's, and moved the d states' centre up by up to 0.4 eV and the anion's p down by up to 0.6 in the five where those were compared, while another choice of orbitals often changes a share by 10 to 60% of itself."}, "notes": ["Our DFT code projects the states on free atoms' orbitals, made orthogonal by Löwdin's method, and our own script averages over energy, so counts and shares are approximate.", "A shell's centre is the mean energy of the middle 80% of its filled states, over all its element's atoms, and its marks are the means around their 10% and 90% points. Its count includes its share of the bonds, so a formally empty shell has one too.", "What a shell has below the lowest energy that is counted, as in the 2s bands of N, O and F, is left out, so its count can be short.", "In our tests against measurement (in arXiv:1505.05245 and arXiv:2007.11150), r²SCAN put the d states of Zn and Cd 1.6 to 3.2 eV too high.", "Energies are from the valence-band top, and states are counted down to −12 eV, or −17 for Zn 3d. A shell may have gaps between its marks, so its centre is a mean and needn't be a level. Weight in a distant band can pull a mark far out, and the centre too.", "The U lowers the filled states of the shell that it acts on and raises the empty ones, so these figures depend on its size.", "The shares of the highest filled and the lowest empty state are means over any states that are degenerate with them. Those within 0.3 eV can differ, since a flatter band nearby can outweigh that state.", "The rest of the states lies in shells that aren't named, such as most elements' outer s, or in no orbital, as between the atoms. Most metals' empty p shells aren't projected on, so their neighbours' counts and shares take in part of that weight.", "The remaining notes are on the crystal's structure and ground state.", "In our tests on five chlorides and bromides, the gap in r²SCAN with a U was up to 1.5 eV too narrow. We have tested no fluoride, whose gap may be several eV too narrow.", "r²SCAN+U can choose the wrong magnetic order, or give one to a crystal that really has none."], "structure": {"cell": {"a": 7.467, "b": 10.398, "c": 7.572}, "sites": [["Ag", "4a", 0, 0, 0], ["Ag", "4c", 0.25, 0.25, 0.25], ["Zn", "4b", 0, 0, 0.5], ["Fe", "4d", 0.25, 0.25, 0.75], ["F", "4e", 0, 0.25, 0.8297], ["F", "8h", 0, 0.0965, 0.2723], ["F", "16j", 0.2012, 0.1205, 0.5759]], "relaxed_in": "r²SCAN+U (U = 2.5 eV on Fe)", "starting_structure": "a guess, made by putting other elements into another crystal's structure, and relaxing or resizing it with learned potentials"}, "values": {"filled_shells": {"Ag 4d": {"electrons_per_atom": 10.0, "centre_eV": -0.97, "lower_mark_eV": -2.4, "upper_mark_eV": -0.3}, "Zn 3d": {"electrons_per_atom": 9.9, "centre_eV": -4.44, "lower_mark_eV": -6.0, "upper_mark_eV": -2.5}, "Fe 3d": {"electrons_per_atom": 5.5, "centre_eV": -7.29, "lower_mark_eV": -8.7, "upper_mark_eV": -3.5}, "F 2p": {"electrons_per_atom": 5.7, "centre_eV": -4.47, "lower_mark_eV": -6.5, "upper_mark_eV": -2.6}}, "shares_within_0.3_eV_of_the_valence_band_top_percent": {"Ag 4d": 76, "F 2p": 20, "the rest": 2}, "shares_within_0.3_eV_of_the_conduction_band_bottom_percent": {"Fe 3d": 91, "F 2p": 7, "the rest": 1}, "shares_of_the_highest_filled_state_percent": {"Ag 4d": 74, "F 2p": 22, "Zn 3d": 1, "the rest": 2}, "shares_of_the_lowest_empty_state_percent": {"Fe 3d": 92, "F 2p": 6, "the rest": 1}}, "ground_state": {"method": "r²SCAN+U", "program": "our DFT code", "energy_above_hull_meV_per_atom": 9, "magnetic_order": "antiferromagnetic"}, "run_times": {"this_property": ["Our DFT code, r²SCAN+U single point with density of states (22 atoms, 5×5×5 k-mesh, 11×11×11 k-mesh for the density of states, spin-polarised): 2.3 min on 16 vCPUs (AMD EPYC)."]}}